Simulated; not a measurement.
{"formula": "Au4SnP10", "space_group": "R3m", "property": "Seebeck coefficient against doping and temperature", "of": {"carriers": "holes"}, "method": {"name": "Boltzmann equation at a constant relaxation time, on HSE06's bands with spin–orbit coupling, as our own script fitted them to its levels and r²SCAN's", "program": "The DFT code and BoltzTraP2 26.3.1", "known_error": "In our tests on five undoped semimetals at 300 K, it had the wrong sign in two, and missed the measured coefficients by 8 to 79 μV/K, while it gave another, Fe₂VAl, a false gap of about 1 eV. In later tests with the DFT code on ScAs and WSi₂, whose bands overlap by over 1 eV, it had the right signs, and missed their small coefficients by up to 7 μV/K. Our only test on a doped crystal whose bands overlap by over 0.1 eV in r²SCAN was Cu₃SbSe₄, which is really a semiconductor, and there it missed measured coefficients by up to 370 μV/K."}, "notes": ["BoltzTraP2 interpolated the bands from 312 k-points that symmetry leaves distinct, and misses further points near the edges by about 1 meV.", "Each mass is that of one parabolic band with as many holes and the same conductivity or Seebeck coefficient. Those are of the holes alone, and count the undoped crystal's own among them.", "The values without an axis are for grains of all orientations side by side.", "While one sign of carrier conducts, the coefficient depends on how the relaxation time changes with energy, and not on its length. The second set of values has scattering in proportion to the density of states, which in doped crystals missed measurements by more, nearly always falling short, and sometimes had the wrong sign. Among undoped semimetals it had the measured sign in CoSi, NbP, NbAs, TaAs and ScAs, but on r²SCAN's bands not in Fe₂VAl.", "Doping only moves the Fermi level in the static crystal's bands, which is crude at 10²¹ per cm³. Phonon drag and polarons are left out, and whether the crystal can be so doped or so heated isn't calculated."], "caution": "Some of these results are doubtful; see the notes after them.", "values": {"net_doping_per_cm3": [1e+18, 1e+19, 1e+20, 1e+21], "seebeck_coefficient_microvolt_per_K": {"300 K": [1, 4, 23, 27], "600 K": [-3, 2, 39, 45], "900 K": [-13, -6, 43, 62]}, "seebeck_coefficient_with_scattering_by_density_of_states_microvolt_per_K": {"300 K": [-23, -19, 4, -23], "600 K": [-45, -42, -8, -33], "900 K": [-50, -49, -29, -38]}, "seebeck_coefficient_by_axis_microvolt_per_K": {"a": {"300 K": [14, 16, 28, 26], "600 K": [18, 23, 49, 43], "900 K": [12, 19, 60, 57]}, "c": {"300 K": [-28, -26, 0, 29], "600 K": [-51, -48, -4, 56], "900 K": [-69, -65, -17, 86]}}, "conductivity_over_relaxation_time_1e18_per_ohm_m_s": {"300 K": [7.3, 7.3, 9.1, 35], "600 K": [8.1, 8.1, 9.6, 34], "900 K": [9.4, 9.3, 10, 32]}, "conductivity_over_relaxation_time_by_axis_1e18_per_ohm_m_s": {"a": {"300 K": [7.7, 7.9, 11, 43], "600 K": [8.4, 8.6, 12, 42], "900 K": [9.7, 9.8, 12, 40]}, "c": {"300 K": [6.5, 6.2, 5.0, 18], "600 K": [7.4, 7.1, 5.7, 18], "900 K": [8.7, 8.4, 6.8, 18]}}, "undoped_seebeck_coefficient_microvolt_per_K": {"300 K": 1, "600 K": -4, "900 K": -13}, "undoped_seebeck_coefficient_with_scattering_by_density_of_states_microvolt_per_K": {"300 K": -23, "600 K": -45, "900 K": -50}, "undoped_seebeck_coefficient_by_axis_microvolt_per_K": {"a": {"300 K": 13, "600 K": 17, "900 K": 12}, "c": {"300 K": -28, "600 K": -51, "900 K": -69}}, "undoped_conductivity_over_relaxation_time_1e18_per_ohm_m_s": {"300 K": 7.3, "600 K": 8.1, "900 K": 9.4}, "undoped_conductivity_over_relaxation_time_by_axis_1e18_per_ohm_m_s": {"a": {"300 K": 7.6, "600 K": 8.4, "900 K": 9.7}, "c": {"300 K": 6.6, "600 K": 7.4, "900 K": 8.7}}, "undoped_carriers_of_each_sign_per_cm3": {"300 K": 3.2e+19, "600 K": 3.8e+19, "900 K": 4.8e+19}, "fermi_level_below_the_valence_band_top_eV": {"300 K": [0.11, 0.12, 0.23, 0.64], "600 K": [0.1, 0.12, 0.23, 0.63], "900 K": [0.09, 0.1, 0.21, 0.6]}, "conductivity_mass_in_electron_masses": {"300 K": [0.32, 0.32, 0.38, 0.81], "600 K": [0.35, 0.35, 0.4, 0.83], "900 K": [0.39, 0.4, 0.44, 0.87]}, "seebeck_mass_in_electron_masses": {"300 K": [0.31, 0.31, 0.33, 0.89], "600 K": [0.32, 0.32, 0.34, 0.76], "900 K": [0.34, 0.34, 0.36, 0.72]}, "highest_power_factor_over_relaxation_time_1e10_W_per_m_K2_s": {"300 K": 2.5, "600 K": 6.9, "900 K": 13}, "doping_at_that_power_factor_per_cm3": {"300 K": 1e+21, "600 K": 1e+21, "900 K": 1e+21}, "seebeck_coefficient_at_that_power_factor_microvolt_per_K": {"300 K": 27, "600 K": 45, "900 K": 62}, "overlap_of_these_bands_eV": 0.3}, "structure": {"cell": {"a": 7.433, "c": 18.408}, "sites": [["Au", "3a", 0, 0, 0], ["Au", "9b", 0.143, 0.857, 0.4637], ["Sn", "3a", 0, 0, 0.58], ["P", "3a", 0, 0, 0.1301], ["P", "9b", 0.1575, 0.8425, 0.3315], ["P", "9b", 0.1734, 0.8266, 0.8351], ["P", "9b", 0.1739, 0.8261, 0.9541]], "relaxed_in": "r²SCAN", "starting_structure": "a calculated one, made by putting other elements into a structure from the Materials Project or the Crystallography Open Database and relaxing it with the learned potential PET-OMat"}, "ground_state": {"method": "r²SCAN", "program": "dft", "energy_above_hull_meV_per_atom": 1, "magnetic_order": "none"}, "notes_on_the_results": {"notes": ["The bands are r²SCAN's, corrected by a fit to HSE06's own levels at 34 k-points. Near the edges the fit misses a point that is left out of it by about 3 meV, on average.", "The bands have an overlap of 0.30 eV, against an overlap of 0.53 eV in r²SCAN with spin–orbit coupling. A narrow gap or an overlap can change much with the method, and these results with it.", "Within 0.3 eV of their top, the valence bands have maxima at Γ (one valley).", "If the real crystal has a gap, even HSE06 may leave it too narrow or closed, since the structure was relaxed without one, which can move the bonds that set it.", "The undoped crystal's own electrons and holes change the coefficient by 10 μV/K or more up to 10²⁰ per cm³ at 300 K, up to 10²⁰ at 600 K and up to 10²⁰ at 900 K, and the second set's often at heavier doping and lower temperature too. Those values, of which some even have their sign reversed, hang on the overlap, and on giving electrons and holes the same relaxation time.", "The undoped values hang on the overlap, and the coefficient above all on the assumption that electrons and holes have the same relaxation time. At 300 K the two sets disagree even in its sign, so the bands alone don't settle it.", "The highest power factor is sought among the dopings of 10¹⁷ to 10²¹ per cm³ that give the coefficient the carriers' own sign, and leave the Fermi level within 0.5 eV of the overlap. At 300, 600 and 900 K it is still rising at one of those limits. At 300, 600 and 900 K its coefficient is under 100 μV/K in size, so the carriers' own conduction of heat would leave a poor thermoelectric."]}, "run_times": {"this_property": ["r²SCAN+SOC single point with band energies, 12 runs (15 atoms, 6×6×6 k-mesh): from 24 s (bands at 4 k-points) to 3.0 min (bands at 85 k-points) on 16 vCPUs, summing to 13 min.", "Gaussian-process model of a hybrid's correction to the bands, 3 runs: 2 to 3 s each on 4 vCPUs (AMD EPYC), summing to 8 s.", "HSE06+SOC single point with band energies, 2 runs (15 atoms, 16 k-points, light settings): 3.9 min (bands at 12 k-points) and 6.5 min (bands at 18 k-points) on 16 vCPUs.", "BoltzTraP2, band interpolation and Boltzmann transport (15 atoms, 16 bands, 312 irreducible k-points): 14 s on 4 vCPUs (AMD EPYC).", "BoltzTraP2, band interpolation and search for valleys (15 atoms, 16 bands, 312 irreducible k-points): 9 s on 4 vCPUs (AMD EPYC).", "Together these used 6.3 vCPU-hours."]}}